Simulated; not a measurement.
{"formula": "RuAsSe", "space_group": "P2_1", "property": "point defect", "of": {"defect": "N on Se's site", "site": ["Se", "2a", 0.1603, 0.3748, 0.5672]}, "method": {"name": "r²SCAN supercell at one k-point, searched from several starting structures in PBEsol, corrected for its size, and set against HSE06's band edges", "program": "VASP 6.6.1, with our DFT code for the band edges and the permittivity, and pydefect 0.10.1 for the correction", "known_error": "Twenty-four acceptors' levels were 0.26 eV from measured ones on average, and mostly too deep; formation energies were 0.5 eV off for Schottky and Frenkel pairs, nearly all in halides, and a like calculation of neutral oxygen vacancies was 0.8 eV off."}, "notes": ["This method has missed carriers that trap themselves on low-spin Co in its oxides, so it may miss one on Ru here, and a level near a band edge may in truth be deeper.", "N₂ is taken as no richer than at 1000 K and 1 bar, and all else is at 0 K.", "Only the nearest neighbours are listed, so longer bonds may be left out."], "caution": "Some of these results are doubtful; see the notes after them.", "structure": {"cell": {"a": 6.12, "b": 6.09, "c": 6.201, "beta": 112.98}, "sites": [["Ru", "2a", 0.2243, 0, 0.4571], ["Ru", "2a", 0.2247, 0.4985, 0.9591], ["As", "2a", 0.1553, 0.1397, 0.0737], ["As", "2a", 0.3501, 0.6332, 0.3758], ["Se", "2a", 0.1603, 0.3748, 0.5672], ["Se", "2a", 0.3461, 0.8808, 0.8799]], "relaxed_in": "r²SCAN", "starting_structure": "a calculated one from the Open Quantum Materials Database"}, "values": {"host_band_gap_eV": 1.69, "stable_charges": [1, 0, -1], "further_charges_may_be_stable": true, "transition_levels": [{"charges": "+1/0", "above_valence_band_eV": null, "below_conduction_band_eV": null}, {"charges": "0/-1", "above_valence_band_eV": null, "below_conduction_band_eV": null}], "formation_energy_with_fermi_level_at_valence_band_top_eV": {"+1": null, "0": null, "-1": 4.01}, "formation_energy_with_fermi_level_in_mid_gap_eV": 3.16, "growth_for_these_energies": {"favours_the_defect": "most", "chemical_potentials_from_elements_at_0_K_eV": {"N": -1.03, "Se": -0.86}, "in_equilibrium_with": ["N₂ gas at 1000 K and 1 bar", "elemental Ru", "solid RuAs₂ from the Materials Project"]}, "unpaired_electrons": {"+1": 0, "0": 1, "-1": 0}}, "ground_state": {"method": "r²SCAN", "program": "our DFT code", "energy_above_hull_meV_per_atom": 33, "magnetic_order": "none"}, "notes_on_the_results": {"notes": ["Charges from +3 to −1 were calculated, in a supercell of 72 atoms whose images lie 11.5 Å apart. There, at one mean-value k-point, away from Γ, VASP relaxed 17 defect structures with PBEsol, and then, with r²SCAN, the best at each charge that the defect held. A relaxation stops, often at its first step in the second functional, once it is predicted to gain under 4 meV more in the first or 8 meV in the second, and that gain is counted. One that runs out of steps may have up to 50 meV left. The size correction (after Kumagai and Oba) uses a static permittivity of 23 to 26 by axis. Of two sites it is on the one that is lowest at a charge of −1, by 0.66 eV in PBEsol. Its other charges were started only there, and on another site its levels may differ.", "Aligned by the mean electrostatic potential, HSE06's valence-band top lies 0.40 eV below r²SCAN's, and its conduction-band bottom 0.24 eV above r²SCAN's, whose gap is 1.04 eV with the supercell's settings. Unless it is said below, a deep level stays put while those edges move, so its depth changes by that edge's shift.", "It isn't clear whether one of its orbitals shifts with a band edge from r²SCAN to HSE06, which leaves its donor level (between 1.22 and 1.62 eV below the conduction-band bottom) and its acceptor level (between 0.18 and 0.58 eV above the valence-band top) unsettled.", "At a charge of −1, it has 1 As at 2.12 Å and 3 Ru at 2.15 to 2.52 Å, where Se had 3 Ru at 2.42 to 2.46 Å and 1 As at 2.51 Å. At a charge of 0, with one unpaired electron and 57% of the atoms' spin on one Ru and one N, it has 2 Ru at 2.03 to 2.06 Å and 1 As at 2.13 Å, where Se had 3 Ru at 2.42 to 2.46 Å and 1 As at 2.51 Å (of which 1 Ru is now 2.80 Å away), and lies 0.4 Å off the site. At a charge of +1, it has 2 Ru at 1.94 to 1.99 Å and 1 As at 2.13 Å, where Se had 3 Ru at 2.42 to 2.46 Å and 1 As at 2.51 Å (of which 1 Ru is now 3.09 Å away), and lies 0.6 Å off the site.", "At a charge of 0 the defect can capture an electron from the conduction-band bottom, which frees 1.11 eV. Its luminescence isn't settled, since its level (0/−1) turns on whether one of its orbitals moves with a band edge, which is in doubt, so these numbers are only for information. The atoms then move, by 1.6 amu^½ Å in mass-weighted distance, and give 0.25 eV to phonons, so the emission peaks at 0.87 eV. Of that relaxation, 0.02 eV is the correction for the cell's size, mostly for the ions' polarisation beyond it. The motion and its forces are only those within the cell. By the forces that set off that motion, the phonons' mean energy is 48 meV, and so the Huang–Rhys factor is 5.1. That makes the band 0.26 eV wide at half its height in the cold, and 0.30 eV at 300 K. The two states' parabolas cross 0.76 eV up, which is the classical barrier to capture without light. Any error in HSE06's gap passes into these energies.", "These numbers aren't settled, and are only for information. With the Fermi level at the valence-band top, the formation energy came out at 3.47 eV at a charge of +3, 3.19 eV at +2, 2.96 eV at +1 and 3.43 eV at 0. Counted from the valence-band top, the runs put the level (+1/0) at 0.47 eV and the level (0/−1) at 0.58 eV.", "The remaining notes are on the crystal's structure and ground state.", "The crystal lies 33 meV per atom above another structure of this formula, one from our own calculations in space group P2_1/c.", "At its size, the gap in r²SCAN is typically 20 to 40% too narrow, by our tests, and can be under half the real one."]}, "run_times": {"this_property": ["Our DFT code, r²SCAN single point (12 atoms, 48 k-points): 19 s on 4 vCPUs (Intel Xeon).", "Our DFT code, HSE06 single point with band energies (12 atoms, 72 k-points, bands at 6 k-points): 4.7 min on 16 vCPUs (Intel Xeon).", "Our DFT code, r²SCAN single point with band energies (12 atoms, 96 k-points, bands at 4 k-points): 29 s on 4 vCPUs (Intel Xeon).", "Our DFT code, r²SCAN DFPT Γ-point phonons, permittivity and Born charges with their ground state (12 atoms, 5×5×5 k-mesh, further k-points of its own for the field's response): 3.1 min on 16 vCPUs (Intel Xeon).", "pydefect, finite-size charge corrections, 20 runs: 1 to 3 s each on 4 vCPUs, summing to 45 s.", "Its runs, timed or not, include those on the perfect crystal, and any on an element, but not those behind its hull of competing phases."]}}